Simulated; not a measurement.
{"formula": "Sr5In4Sn", "space_group": "P4/mmm", "property": "plasma frequency and Fermi velocity", "method": {"name": "r²SCAN", "program": "The DFT code and BoltzTraP2 26.3.1", "known_error": "In our tests on 28 metals, its plasma frequencies missed the measured ones by 13% in the median and were mostly too high, most of all in the magnets Fe and FeSn, at 1.7 and 2.6 times the measured."}, "notes": ["BoltzTraP2 interpolated the bands from 1071 irreducible k-points. The sums over the Fermi surface are at 300 K, without spin–orbit coupling. The plasma frequency is Drude's, unscreened. All electrons are taken to have one mean free path λ, which isn't calculated. Correlations that make electrons heavier are left out."], "values": {"plasma_frequency_eV": 4.88, "rms_fermi_velocity_1e5_m_per_s": 7.9, "resistivity_times_mean_free_path_1e-16_ohm_m2": 17.0, "lowest_plasma_frequency_eV": 3.8, "highest_plasma_frequency_eV": 5.34, "resistivity_times_mean_free_path_along_best_axis_1e-16_ohm_m2": 14.5, "resistivity_times_mean_free_path_along_worst_axis_1e-16_ohm_m2": 26.2}, "structure": {"cell": {"a": 4.051, "c": 20.337}, "sites": [["Sr", "1a", 0, 0, 0], ["Sr", "2g", 0, 0, 0.1997], ["Sr", "2g", 0, 0, 0.4008], ["In", "2h", 0.5, 0.5, 0.1021], ["In", "2h", 0.5, 0.5, 0.2963], ["Sn", "1d", 0.5, 0.5, 0.5]], "relaxed_in": "r²SCAN", "starting_structure": "a calculated one from the Alexandria database"}, "ground_state": {"method": "r²SCAN", "program": "dft", "energy_above_hull_meV_per_atom": 75, "magnetic_order": "none"}, "notes_on_the_results": {"notes": ["The plasma frequency is 5.34 eV in the ab plane and 3.80 along c, with a root mean square of 4.88. On their own k-mesh, these sums have 0.49 states per eV and atom at the Fermi level.", "The resistivity times λ is 14.5 × 10⁻¹⁶ Ω m² in the ab plane and 26.2 along c, with a harmonic mean of 17.0."]}, "run_times": {"this_property": ["r²SCAN single point with band energies (10 atoms, 128 k-points, bands at 40 k-points): 25 s on 4 vCPUs (AMD EPYC).", "r²SCAN single point with band energies, 8 runs (10 atoms, 128 k-points): from 11 s (bands at 84 k-points) to 41 s (bands at 1,071 k-points) on 16 vCPUs (AMD EPYC), summing to 3.0 min.", "BoltzTraP2, band interpolation and Boltzmann transport, 5 runs (10 atoms, 11 bands): from 10 s (40 irreducible k-points) to 24 s (1,071 irreducible k-points) on 4 vCPUs (AMD EPYC), summing to 87 s.", "Together these used 55 vCPU-minutes."]}}